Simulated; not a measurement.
{"formula": "Ti6CuGa2", "space_group": "P-62m", "property": "Bader charges", "method": {"name": "r²SCAN, with Bader's analysis of the density", "program": "our DFT code", "known_error": "In our tests on over 100 crystals, our DFT code's and VASP's mean charges of an element differed by 0.01 e in the median, and by about 0.3 e at most, in perchlorates, where our DFT code's match a calculation with all the electrons."}, "notes": ["Sites are numbered by element in the order of the structure's list, and are given only where an element's atoms differ by 0.05 e or more.", "A Bader charge is not an oxidation state: in a salt it's usually smaller, and in an alloy it also counts how the atoms share the space.", "Our own script averages the atoms' charges, and gives any maximum of the density on a bond between two like atoms of a non-metal or metalloid to those atoms.", "Electrons between the atoms, as in an electride, count as an atom's unless the density has a maximum there.", "The remaining notes are on the crystal's structure and ground state.", "r²SCAN can give a metal moments that are too large, or that the real one lacks, and can choose the wrong order."], "values": {"mean_charges_e": {"Ti": 0.91, "Cu": -2.02, "Ga": -1.72}, "charges_of_unlike_sites_e": {"Ti1": 0.94, "Ti2": 0.88}, "mean_basin_volumes_Å3": {"Ti": 13.2, "Cu": 20.9, "Ga": 22.7}}, "structure": {"cell": {"a": 7.3, "c": 3.153}, "sites": [["Ti", "3f", 0.396, 0, 0], ["Ti", "3g", 0.7334, 0, 0.5], ["Cu", "1a", 0, 0, 0], ["Ga", "2d", "1/3", "2/3", 0.5]], "relaxed_in": "r²SCAN", "starting_structure": "a calculated one from the Alexandria database"}, "ground_state": {"method": "r²SCAN", "program": "our DFT code", "energy_above_hull_meV_per_atom": 51, "magnetic_order": "antiferromagnetic"}, "run_times": {"this_property": ["Our DFT code, r²SCAN single point with Bader charges (18 atoms, 392 k-points, spin-polarised): 59 s on 16 vCPUs (AMD EPYC)."]}}